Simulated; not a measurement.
{"formula": "Pt3Bi2Sb2", "space_group": "P2_1/c", "property": "electric field gradients and quadrupole couplings", "method": {"name": "r²SCAN", "program": "dft", "known_error": "These runs use's own PAW data, which differ from the ground state's."}, "notes": ["Spin–orbit coupling is left out, which can move the gradients at and beside Pt, Bi and Sb. In our tests it moved some heavy elements' by next to nothing, and Bi's in Bi₂Se₃ by over half."], "caution": "Some of these results are doubtful; see the notes after them.", "values": {"sites": {"Pt1": {"Vzz_1e21_V_per_m2": -6.36, "asymmetry": 0.78}, "Pt2": {"Vzz_1e21_V_per_m2": -5.59, "asymmetry": 0.7}, "Bi": {"Vzz_1e21_V_per_m2": -18.3, "asymmetry": 0.37, "Vzz_axis": "at 22° to its shortest bond (to Pt)", "isotope": "209Bi", "quadrupole_coupling_size_MHz": 186, "highest_NQR_line_MHz": 30.7}, "Sb": {"Vzz_1e21_V_per_m2": 11.7, "asymmetry": 0.42, "isotope": "121Sb", "quadrupole_coupling_size_MHz": 154, "highest_NQR_line_MHz": 44.8}}}, "structure": {"cell": {"a": 6.821, "b": 7.253, "c": 7.078, "beta": 106.95}, "sites": [["Pt", "2a", 0, 0, 0], ["Pt", "4e", 0.2774, 0.0309, 0.7437], ["Bi", "4e", 0.1385, 0.6594, 0.8828], ["Sb", "4e", 0.3714, 0.1539, 0.1192]], "relaxed_in": "r²SCAN", "starting_structure": "a calculated one from the Alexandria database"}, "ground_state": {"method": "r²SCAN", "program": "dft", "energy_above_hull_meV_per_atom": 61, "magnetic_order": "none"}, "notes_on_the_results": {"notes": ["The gradients are for atoms at rest. Vzz is the tensor's principal value of largest size. A coupling is the size of eQVzz/h, for the isotope's tabulated quadrupole moment Q (Stone, IAEA, INDC(NDS)-0833, 2021, and for Bi arXiv:2503.19488). A site's number counts its element's sites in the structure's order.", "By Löwdin's projections in the DFT code, Bi's p orbital along the axis of Vzz holds 1.09 electrons, and the two across it 1.02 each on average. These counts move charge from anions to cations, so they compare only between sites with like neighbours, and to about 0.03 electron. In our tests an imbalance of under 0.2 electron followed the gradient poorly.", "The gradient at Pt1 and Pt2 is what is left of large parts that cancel.", "At Pt1, Pt2 and Sb, a coarser mesh of k-points may change the gradient by up to a quarter, or by 0.04 × 10²¹ V/m² where it is small.", "We haven't compared a gradient at Pt1 and Pt2 with measurement, so the known error doesn't cover it."]}, "run_times": {"this_property": ["r²SCAN single point with electric field gradients (14 atoms, 576 k-points): 42 s on 16 vCPUs (Intel Xeon).", "r²SCAN single point with electric field gradients on a coarser k-mesh as a check (14 atoms, 280 k-points): 5.0 min on 4 vCPUs (Intel Xeon).", "r²SCAN single point (14 atoms, 280 k-points): 28 s on 16 vCPUs (AMD EPYC).", "Together these used 39 vCPU-minutes."]}}